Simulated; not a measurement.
{"formula": "MnPd7Te2", "space_group": "I4/mmm", "property": "magnetic moments under pressure", "method": {"name": "r²SCAN, from cells of slightly less and more volume with the shape and atoms relaxed, at 0 K", "program": "dft", "known_error": "In our tests of r²SCAN on three strongly magnetic metals, the net moment's fall with pressure was within 12% of the measured one in two of them, but three times too small in YFe₂, and in 29 crystals whose d ln m/d ln V was 1 or more, another meta-GGA found no magnetic order in half, and typically differed by a factor of two in the rest."}, "notes": ["The values leave out spin–orbit coupling.", "The remaining notes are on the crystal's structure and ground state.", "r²SCAN can give a metal moments that are too large, or that the real one lacks, and can choose the wrong order."], "caution": "The crystal's structure or ground state is in some doubt; see the notes after the results.", "values": {"log_moment_slope_with_log_volume": 0.11, "hydrostatic_bulk_modulus_GPa": 131}, "structure": {"cell": {"a": 3.998, "c": 22.26}, "sites": [["Mn", "2a", 0, 0, 0], ["Pd", "2b", 0, 0, 0.5], ["Pd", "4d", 0, 0.5, 0.25], ["Pd", "8g", 0, 0.5, 0.0857], ["Te", "4e", 0, 0, 0.3345]], "relaxed_in": "r²SCAN", "starting_structure": "a calculated one from the Alexandria database"}, "ground_state": {"method": "r²SCAN", "program": "dft", "energy_above_hull_meV_per_atom": 43, "magnetic_order": "ferromagnetic", "kind_of_order_is_decided_in_this_method": false}, "notes_on_the_results": {"notes": ["With 2% less and more volume (steps of 0.02 in ln V), and the shape and atoms relaxed, in the same magnetic order, the pressure changes by +2.75 and −2.47 GPa, which is a bulk modulus of 131 GPa. Each 1% of volume changes a by 0.40% and c by 0.21%.", "The integral of the spin density's size, which is 0.52 μB per atom, changes by −0.22% when squeezed and by +0.22% when stretched, so d ln m/d ln V is 0.11. The net moment changes by −0.020 and +0.017 μB per formula unit.", "The remaining notes are on the crystal's structure and ground state.", "The magnetic order is undecided, since the lowest states are too close to rank with confidence.", "A non-collinear magnetic order, of which none was calculated, is likely to be lower."]}, "run_times": {"this_property": ["r²SCAN relaxation in a fixed cell, 5 runs (10 atoms, 675 k-points, spin-polarised): from 29 s (1 step) to 42 s (3 steps) on 16 vCPUs (Intel Xeon), summing to 2.9 min."]}}